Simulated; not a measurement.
{"formula": "Sr3PtIn3", "space_group": "C2/m", "property": "relaxed structure and formation energy", "method": {"name": "r²SCAN", "program": "dft", "known_error": "On alloys and other crystals with few anions or none in our tests, it missed measured formation enthalpies by 0.05 eV per atom and volumes by 1.5% on average. Its competing phases and elements may have used any of our builds. Put on one zero, their energies agreed within 0.13 meV per atom in nine of ten, but about one magnetic run in fifty ended in another state."}, "notes": ["A learned potential took the relaxation's first steps, and DFT finished it. No distortion of lower symmetry was looked for, except any that an order of spins or orbitals brings, so the crystal may be unstable against one.", "The values with spin–orbit coupling rest on a further run, with no atom moved. All the others leave it out.", "The hull is built from a list of measured and predicted phases of these elements, in the same method. Most of those were relaxed by a learned potential and then loosely by DFT, which in a few left the potential's cell as it was.", "In our tests the cohesive energies of 22 transition metals missed by 0.4 eV per atom on average, and a compound carries its elements' errors in proportion.", "The states at the Fermi level are averaged over about 0.1 eV.", "A label such as Sr1 counts that element's sites, in the structure's order.", "The formation energy is relative to fcc Sr (ferromagnetic in r²SCAN, unlike the real metal; the moments lower that metal by about 8 meV per Sr atom), fcc Pt and tetragonal In.", "Our list of phases has no other structure of this formula, so none was compared."], "structure": {"cell": {"a": 12.363, "b": 4.357, "c": 16.871, "beta": 106.94}, "sites": [["Sr", "4i", 0.0149, 0, 0.3885], ["Sr", "4i", 0.1151, 0, 0.9215], ["Sr", "4i", 0.2407, 0, 0.2426], ["Pt", "4i", 0.2894, 0, 0.6224], ["In", "4i", 0.3219, 0, 0.4611], ["In", "4i", 0.3947, 0, 0.9207], ["In", "4i", 0.475, 0, 0.7645]], "relaxed_in": "r²SCAN", "before_relaxation": {"source": "a calculated one from the Alexandria database", "space_group": "C2/m", "cell": {"a": 12.491, "b": 4.291, "c": 17.112, "beta": 106.42}, "sites": [["Sr", "4i", 0.0153, 0, 0.3882], ["Sr", "4i", 0.1175, 0, 0.9213], ["Sr", "4i", 0.241, 0, 0.2439], ["Pt", "4i", 0.2943, 0, 0.6246], ["In", "4i", 0.3234, 0, 0.4613], ["In", "4i", 0.3947, 0, 0.9208], ["In", "4i", 0.4784, 0, 0.7662]]}}, "values": {"formation_energy_eV_per_atom": -0.671, "energy_above_hull_meV_per_atom": 33, "cohesive_energy_eV_per_atom": 3.28, "band_gap_eV": 0.0, "states_at_fermi_level_per_eV_per_atom": 0.58, "unenhanced_sommerfeld_coefficient_mJ_per_K2_per_mol_of_atoms": 1.37, "density_g_per_cm3": 6.13, "volume_Å3_per_atom": 31.04, "magnetic_order": "none", "formation_energy_with_spin_orbit_eV_per_atom": -0.663, "band_gap_with_spin_orbit_eV": 0.0, "states_at_fermi_level_with_spin_orbit_per_eV_per_atom": 0.58, "dimensions_of_bonding": 3, "is_polar": false, "nearest_neighbours_Å": {"Pt–In": 2.74, "In–In": 3.07, "Sr–Pt": 3.25, "Sr–In": 3.41}, "neighbours": {"Sr1": "3 Pt (2 at 3.30 and 1 at 3.71 Å), 7 In at 3.41 to 3.69 Å and 4 Sr (1 at 3.89, 2 at 4.18 and 1 at 4.22 Å)", "Sr2": "7 In at 3.46 to 3.49 Å and 8 Sr at 4.21 to 4.46 Å", "Sr3": "2 Pt at 3.25 Å, 6 In (2 at 3.42, 3 at 3.53 and 1 at 3.55 Å) and 8 Sr at 4.18 to 4.46 Å", "Pt": "4 In (2 at 2.74, 1 at 2.79 and 1 at 2.86 Å) and 5 Sr (2 at 3.25, 2 at 3.30 and 1 at 3.71 Å)", "In1": "3 Pt (2 at 2.74 and 1 at 2.86 Å), 2 In at 3.32 Å and 6 Sr at 3.50 to 3.69 Å", "In2": "2 In at 3.07 and 3.14 Å (110° apart) and 7 Sr at 3.46 to 3.53 Å", "In3": "1 Pt at 2.79 Å, 1 In at 3.07 Å and 7 Sr at 3.41 to 3.55 Å"}, "lowest_mixture_of_other_formulas": [{"formula": "SrIn", "space_group": "Fdd2", "share_of_atoms": 0.429, "formation_energy_eV_per_atom": -0.564, "structure_is_from": "the Materials Project"}, {"formula": "Sr2Pt2In", "space_group": "C2/c", "share_of_atoms": 0.357, "formation_energy_eV_per_atom": -0.92, "structure_is_from": "the Materials Project"}, {"formula": "SrIn2", "space_group": "P6_3/mmc", "share_of_atoms": 0.214, "formation_energy_eV_per_atom": -0.621, "structure_is_from": "the Materials Project"}], "energy_above_that_mixture_meV_per_atom": 33}, "notes_on_the_results": {"notes": ["The relaxed crystal is itself among the listed phases, one from Alexandria.", "No moments survive from a start with parallel spins."]}, "run_times": {"relaxation_and_ground_state": ["The learned potential PET-MAD, first guess at the structure, which DFT may not use (14 atoms): 16 s on 4 vCPUs (AMD EPYC).", "r²SCAN single point, 2 runs (14 atoms): 20 s (90 k-points, light settings) and 31 s (25 k-points, spin-polarised) on 4 vCPUs.", "r²SCAN single point, 2 runs (14 atoms): 16 s (90 k-points, spin-polarised, light settings) and 20 s (225 k-points) on 16 vCPUs (AMD EPYC).", "r²SCAN relaxation (14 atoms, 108 k-points, 6 steps): 15 s on 16 vCPUs (AMD EPYC).", "r²SCAN single point with band energies (14 atoms, 120 k-points, bands at 138 k-points): 29 s on 16 vCPUs (AMD EPYC).", "r²SCAN single point with density of states (14 atoms, 54 k-points, 432-point k-mesh for the density of states): 22 s on 16 vCPUs (AMD EPYC).", "r²SCAN+SOC single point with density of states (14 atoms, 54 k-points, 432-point k-mesh for the density of states): 70 s on 16 vCPUs (AMD EPYC).", "Together these used 50 vCPU-minutes."]}}